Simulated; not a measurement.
{"molecule": "CrOF3", "what": "The cross section and rate for the ionisation of trifluorooxochromium by electrons, with its polarisability, in the gas", "formula": "CrF3O", "about": "Each species is calculated as one molecule in vacuum, in its lowest form found. Molecules are chosen to fill series, and some have never been made.", "series": ["The ions of MOF3, in the gas", "The ions of Cr(O)X3, in the gas", "The ions of CrOFₙ, in the gas"], "method": {"structure": "The lowest form found of the neutral, a doublet, from starts that the learned potential OrbMol-v2 proposed. It was relaxed in ωB97X-D3(BJ), in PySCF.", "cross_section": "The binary-encounter-Bethe (BEB) model of Kim and Rudd (Phys. Rev. A 50, 3954), a formula with no fitted constant, on the binding and kinetic energies of Hartree–Fock orbitals from PySCF 2.15.1. Those are in def2-TZVP. The level with the largest share (65%) of the orbital that ωB97X-D3(BJ)'s ion lacks is moved to ωB97M-V's vertical ionisation energy, as is any that lies above that, and the others keep Hartree–Fock's energies, which are often too deep. The rates depend strongly on those levels, so they're rougher than the peak. It's the total over all the ions that a collision gives, but leaves out excitation followed by autoionisation. Orbitals of like energies are listed together. Atoms beyond Ne have that basis uncontracted, and SBKJC core potentials, after Huo and Kim (Chem. Phys. Lett. 319, 576). Ionisation from those cores is left out.", "on_G₀W₀'s_levels": "The same sum, on ωB97X-D3(BJ)'s orbitals in that basis, with their binding energies from PySCF's G₀W₀ (density-fitted, by analytic continuation), and with no level moved. Each estimates a band of the photoelectron spectrum, without spin–orbit coupling, though beyond about 20 eV a real band often breaks up into satellites. Levels that DFT puts deeper than 40 eV only keep DFT's energies, and are marked so. A level's make-up is Löwdin's, in the free atoms' orbitals. Each spin has levels of its own, which only roughly stand for the ion's multiplets.", "dipole_and_polarisability": "ωB97M-V without its VV10 term, in PySCF, with all electrons in x2c-TZVPPall and diffuse functions. The polarisability is the electronic part alone, from the dipole in small static fields."}, "checks_against_measurements": ["On 1 measured peak cross section of a transition metal's compound, BEB on Hartree–Fock's levels is off by 0.30 Å² (2.0%), but that is too few to judge. BEB on G₀W₀'s levels is off by 9.7%.", "The rates, and the cross sections away from the peak, aren't checked.", "On 23 measured first photoelectron bands of transition metals' compounds (mostly closed shells), G₀W₀ is off by a mean of 0.25 eV (2.6%) and at most 0.7 eV, which passes the limit of 5% that was set beforehand. Their deeper levels aren't checked.", "On 16 measured polarisabilities (of hydrides, halides, three metallocenes and OsO4), ωB97M-V is off by a mean of 0.31 Å³ (3.6%), which passes the limit of 6% that was set beforehand, as do its trends. It had no case like this one, so this counts as unchecked."], "doubts": ["Some of these results are doubtful; see the notes after them."], "vertical_ionisation_energy_eV": {"ωB97M-V": 12.03, "PBE0-D3(BJ)": 11.85, "r²SCAN-D4": 11.07, "B2GP-PLYP-D3(BJ)": 8.71, "CCSD(T)": 11.28}, "Hartree–Fock_orbitals_[binding_eV,kinetic_eV,electrons]": [[15.7, 91.2, 1], [16.7, 106.9, 1, "moved to the ionisation energy"], [17.1, 91.7, 1], [17.4, 82.2, 3], [17.9, 86.4, 3], [18.6, 79.3, 3], [19.0, 81.6, 4], [19.5, 84.6, 2], [20.1, 73.6, 1], [20.2, 85.2, 4], [20.7, 96.5, 1], [23.6, 141.7, 1], [37.8, 89.1, 2], [43.1, 107.2, 6], [67.5, 84.7, 2], [70.5, 84.5, 3], [71.9, 86.3, 1], [103.9, 46.5, 1], [106.3, 46.8, 1], [564.4, 794.7, 2], [716.1, 1013.4, 6]], "BEB_cross_section_Å²": {"15 eV": 0.0564, "20 eV": 0.433, "30 eV": 2.37, "50 eV": 4.66, "70 eV": 5.73, "100 eV": 6.35, "200 eV": 6.11, "500 eV": 4.2, "1000 eV": 2.72}, "its_peak": {"eV": 127, "Å²": 6.47}, "BEB_rate_coefficient_for_Maxwellian_electrons_m³_per_s": {"kT = 2 eV": {"value": 1.1e-17, "with_the_methods'_highest_and_lowest_ionisation_energies": [1.1e-17, 6.2e-17]}, "kT = 3 eV": {"value": 1.9e-16, "with_the_methods'_highest_and_lowest_ionisation_energies": [1.9e-16, 4.5e-16]}, "kT = 5 eV": {"value": 2.4e-15, "with_the_methods'_highest_and_lowest_ionisation_energies": [2.4e-15, 3.5e-15]}, "kT = 10 eV": {"value": 2.2e-14, "with_the_methods'_highest_and_lowest_ionisation_energies": [2.2e-14, 2.6e-14]}}, "on_G₀W₀'s_levels": {"G₀W₀_levels_[binding_eV,kinetic_eV,electrons,make-up]": [[12.1, 144.3, 1, "42% F 2p, 40% Cr 3d"], [14.7, 84.1, 4, "58% F 2p, 37% O 2p"], [15.1, 86.4, 1, "89% F 2p"], [15.5, 86.6, 3, "68% F 2p, 27% O 2p"], [16.0, 80.7, 4, "84% F 2p"], [16.7, 83.0, 3, "84% F 2p"], [17.2, 89.4, 4, "57% F 2p, 26% Cr 3d"], [17.5, 93.4, 4, "49% F 2p, 31% Cr 3d"], [17.7, 105.3, 1, "55% F 2p, 40% Cr 3d"], [31.1, 90.3, 2, "84% O 2s"], [36.8, 109.4, 5, "92% F 2s"], [37.2, 107.5, 1, "90% F 2s"], [57.9, 83.5, 2, "98% Cr 3p", "DFT's"], [59.7, 83.6, 4, "97% Cr 3p", "DFT's"], [89.2, 45.9, 2, "97% Cr 3s", "DFT's"], [526.4, 793.8, 2, "100% O 1s", "DFT's"], [674.7, 1012.9, 6, "100% F 1s", "DFT's"]], "BEB_cross_section_Å²": {"15 eV": 0.0582, "20 eV": 1.17, "30 eV": 3.58, "50 eV": 6.21, "70 eV": 7.36, "100 eV": 7.97, "200 eV": 7.46, "500 eV": 5.03, "1000 eV": 3.23}, "its_peak": {"eV": 118, "Å²": 8.04}, "BEB_rate_coefficient_for_Maxwellian_electrons_m³_per_s": {"kT = 2 eV": 2.3e-17, "kT = 3 eV": 3.8e-16, "kT = 5 eV": 4.3e-15, "kT = 10 eV": 3.4e-14}, "agreement": "Its first level, at 12.06 eV, is within 1% of ωB97M-V's vertical ionisation energy. Its peak is 24% above that on Hartree–Fock's levels, and its rate at kT = 3 eV is 103% above theirs."}, "in_ωB97M-V": {"dipole_moment_D": 1.14, "mean_polarisability_Å³": 5.42}, "atoms_in_ωB97X-D3(BJ)_Å": "Cr 0.000 0.000 0.000; O -0.205 1.270 -0.800; F -0.921 0.217 1.430; F 1.590 -0.268 0.563; F -0.684 -1.400 -0.699", "notes_on_the_results": {"doubts": ["ωB97M-V is 0.74 eV from CCSD(T) for the vertical ionisation energy, so the main value is unsure.", "CCSD(T) is unsure, since its triples move it by 1.43 eV for the vertical ionisation energy.", "The double hybrid lies 2.37 eV outside the other functionals' range for the vertical ionisation energy. Either side may be wrong, as where one determinant describes a species badly.", "In the reference determinant of B2GP-PLYP-D3(BJ), CrOF3 is a mixture of spins (⟨S²⟩ is 1.35, against 0.75 for a pure doublet), which makes B2GP-PLYP-D3(BJ) less sure."]}, "run_times": ["ωB97X-D3(BJ) relaxations of a neutral species, with its vibrations, and its single points in four functionals and with spin–orbit coupling, and its ions at that structure, its Hartree–Fock orbitals and its dipole in small fields, in PySCF (5 atoms): 798 s on 4 vCPUs (AMD EPYC).", "ωB97X-D3(BJ) single points of a neutral and its cation, with the neutral's Hartree–Fock orbitals and G0W0 levels, in PySCF (5 atoms): 127 s on 4 vCPUs (AMD EPYC)."]}